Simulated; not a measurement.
{"formula": "HgBeSe2", "space_group": "Pna2_1", "property": "point defect", "of": {"defect": "Br on Se's site", "site": ["Se", "4a", 0.0536, 0.5962, 0.6653]}, "method": {"name": "HSE06 supercell at one k-point, with the atoms held where r²SCAN left them after a search in PBEsol, and corrected for its size", "program": "VASP 6.6.1, with our DFT code for the band gap and the permittivities, and pydefect 0.10.1 for the correction"}, "notes": ["Only the nearest neighbours are listed, so longer bonds may be left out.", "A shallow level's depth isn't the hybrid's own, since the model takes its mass and permittivity from the study in r²SCAN.", "The remaining notes are on the crystal's structure and ground state.", "The gap in r²SCAN is typically 20 to 30% too narrow, by our tests.", "With spin–orbit coupling a gap in r²SCAN is usually too narrow, so it needn't be nearer the real one than the gap without."], "structure": {"cell": {"a": 6.797, "b": 8.027, "c": 6.567}, "sites": [["Hg", "4a", 0.0879, 0.1249, 0], ["Be", "4a", 0.0712, 0.6256, 0.0068], ["Se", "4a", 0.0536, 0.5962, 0.6653], ["Se", "4a", 0.1103, 0.1527, 0.5978]], "relaxed_in": "r²SCAN", "starting_structure": "a calculated one from the Alexandria database"}, "values": {"host_band_gap_eV": 1.92, "stable_charges": [1, 0], "transition_levels": [{"charges": "+1/0", "above_valence_band_eV": 1.91, "below_conduction_band_eV": 0.01, "kind": "shallow donor"}]}, "ground_state": {"method": "r²SCAN", "program": "our DFT code", "energy_above_hull_meV_per_atom": 30, "magnetic_order": "none"}, "notes_on_the_results": {"notes": ["Charges from +1 to −1 were calculated, in a supercell of 48 atoms whose images lie 9.5 Å apart. There, at one mean-value k-point, away from Γ, VASP relaxed 13 defect structures with PBEsol, and then, with r²SCAN, the best at each charge that the defect held. A relaxation stops, often at its first step in the second functional, once it is predicted to gain under 4 meV more in the first or 8 meV in the second, and that gain is counted. One that runs out of steps may have up to 50 meV left. The size correction (after Kumagai and Oba) uses a static permittivity of 13.3 to 14.6 by axis. Of two sites it is on the one that is lowest at a charge of +1, by 0.05 eV in PBEsol. Its other charges were started only there, and on another site its levels may differ.", "VASP then ran HSE06 on three of the defect's structures and on the perfect cell, with the atoms held. Those are the states that were stable in r²SCAN or might become so, and the hybrid hasn't tested any other charge. The valence-band top is the perfect cell's highest level, moved by r²SCAN's step from its k-point to the true top, and the gap of 1.9 eV is HSE06's by our DFT code. These values leave out spin–orbit coupling, which narrows the ground state's gap by 0.10 eV.", "As the Fermi level rises through the gap, the defect's charge goes from +1 to 0. (+1/0) is shallow: no deeper state of its electron was found, and a hydrogen-like model with a calculated band mass of 0.17 free-electron masses binds it by roughly 0.012 eV. No negative state was found to be stable in the gap (though the crossing (+1/−1) lies only 0.04 eV inside the conduction band).", "Counting from the valence-band top, the study from r²SCAN's energies, in the same gap, has (+1/−1) at 1.84 eV.", "At a charge of +1, it has 2 Be at 2.33 Å and 2 Hg at 3.11 to 3.14 Å, where Se had 2 Be at 2.23 to 2.26 Å and 2 Hg at 2.67 Å."], "on_the_method": {"known_error": "Twenty donors' levels were 0.13 eV from measured ones on average, but the eight deeper than 0.1 eV were 0.3 off and the worst 1.2."}}, "run_times": {"this_property": ["Our DFT code, r²SCAN single point (16 atoms, 36 k-points): 16 s on 4 vCPUs (AMD EPYC).", "Our DFT code, HSE06 single point (16 atoms, 54 k-points): 5.3 min on 16 vCPUs (Intel Xeon).", "Our DFT code, r²SCAN single point with band energies (16 atoms, 54 k-points, bands at 4 k-points): 27 s on 4 vCPUs (AMD EPYC).", "Our DFT code, r²SCAN DFPT Γ-point phonons, permittivity and Born charges with their ground state (16 atoms, 72 k-points, further k-points of its own for the field's response): 3.0 min on 16 vCPUs (AMD EPYC).", "pydefect, finite-size charge corrections, 18 runs: 2 to 3 s each on 4 vCPUs (AMD EPYC), summing to 48 s.", "Its runs, timed or not, include those on the perfect crystal, and the semilocal search for the defect's structures."]}}